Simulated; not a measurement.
{"formula": "C14H11ClN2O", "space_group": "P-1", "property": "spin–orbit splittings at the band edges", "method": {"name": "r²SCAN with spin–orbit coupling", "program": "dft", "known_error": "In our tests on 11 semiconductors with no atom heavier than tellurium, r²SCAN's split-off energies were typically 5% under the measured ones (in Carrier and Wei, arXiv:cond-mat/0403409), while its gaps are usually too narrow, and its spin splittings have had only one test against measurement (Sakano et al., arXiv:1205.3005)."}, "notes": ["The bands, and so the gap, were made self-consistent with spin–orbit coupling, with no atom moved.", "The crystal has an inversion, which with time reversal keeps every level twofold, so no band's spins are split.", "Coordinates of k are in the reciprocal axes of the conventional cell.", "The remaining notes are on the crystal's structure and ground state.", "In a crystal of molecules, the gap in r²SCAN+rVV10 was typically 35 to 45% narrower than by G₀W₀ in our tests."], "structure": {"cell": {"a": 5.708, "b": 8.177, "c": 12.709, "alpha": 74.13, "beta": 88.62, "gamma": 85.6}, "sites": [["C", "2i", 0.0228, 0.4769, 0.3487], ["C", "2i", 0.0313, 0.3606, 0.6387], ["C", "2i", 0.1325, 0.598, 0.703], ["C", "2i", 0.2135, 0.9149, 0.871], ["C", "2i", 0.2415, 0.2713, 0.6798], ["C", "2i", 0.3051, 0.092, 0.6704], ["C", "2i", 0.308, 0.7882, 0.9602], ["C", "2i", 0.3188, 0.2262, 0.1312], ["C", "2i", 0.3447, 0.5094, 0.7428], ["C", "2i", 0.3556, 0.9649, 0.7805], ["C", "2i", 0.398, 0.3466, 0.7318], ["C", "2i", 0.4113, 0.102, 0.2209], ["C", "2i", 0.4507, 0.9213, 0.3823], ["C", "2i", 0.4622, 0.2811, 0.0399], ["H", "2i", -0.0062, 0.0096, 0.6432], ["H", "2i", 0.0358, 0.9704, 0.8738], ["H", "2i", 0.0895, 0.6953, 0.4036], ["H", "2i", 0.0897, 0.7249, 0.7116], ["H", "2i", 0.1885, 0.4089, 0.3793], ["H", "2i", 0.141, 0.2826, 0.1313], ["H", "2i", 0.2742, 0.8672, 0.5267], ["H", "2i", 0.3942, 0.3781, 0.969], ["H", "2i", 0.4678, 0.567, 0.783], ["H", "2i", 0.4379, 0.7226, 0.2357], ["H", "2i", 0.4539, 0.2404, 0.4732], ["O", "2i", 0.1467, 0.0384, 0.6045], ["N", "2i", 0.2959, 0.0289, 0.3202], ["N", "2i", 0.409, 0.828, 0.4834], ["Cl", "2i", 0.1305, 0.712, 0.0739]], "relaxed_in": "r²SCAN+rVV10", "starting_structure": "a measured one from the Crystallography Open Database"}, "values": {"r²SCAN_gap_without_the_coupling_eV": 3.24, "r²SCAN_gap_with_the_coupling_eV": 3.24, "valence_top_at": "near k = (0.42, −0.21, 0.37)", "conduction_bottom_at": "near k = (0.46, 0.5, 0)", "valence_spin_splitting_meV": 0, "valence_spin_splitting_coefficient_α_eV_Å": 0, "conduction_spin_splitting_meV": 0, "conduction_spin_splitting_coefficient_α_eV_Å": 0}, "ground_state": {"method": "r²SCAN+rVV10", "program": "dft", "energy_above_hull_meV_per_atom": 247, "magnetic_order": "none"}, "notes_on_the_results": {"notes": ["Without the coupling, neither edge is a threefold level that lies clear of the other bands, so no split-off energy is given."]}, "run_times": {"this_property": ["r²SCAN single point, 2 runs (58 atoms): 7 s (24 k-points) and 17 s (80 k-points) on 16 vCPUs (AMD EPYC).", "r²SCAN single point with band energies, 2 runs (58 atoms, 24 k-points): 15 s (bands at 105 k-points) and 23 s (bands at 61 k-points) on 16 vCPUs.", "r²SCAN+SOC single point with band energies (58 atoms, 24 k-points, with a search for the band edges over many further k-points): 24 s on 16 vCPUs (AMD EPYC).", "Together these used 23 vCPU-minutes."]}}